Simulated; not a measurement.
{"formula": "CsMoO2F3", "space_group": "Imma", "property": "band gap", "method": {"name": "HSE06, without phonons or spin–orbit coupling, but for the values that name the coupling", "program": "dft"}, "notes": ["Coordinates of k are in the reciprocal axes of the conventional cell."], "structure": {"cell": {"a": 5.615, "b": 6.411, "c": 14.268}, "sites": [["Cs", "4e", 0, 0.25, 0.6299], ["Mo", "4e", 0, 0.25, 0.135], ["O", "8i", 0.2355, 0.25, 0.0605], ["F", "4c", 0.25, 0.25, 0.25], ["F", "8h", 0, 0.0394, 0.8333]], "relaxed_in": "r²SCAN", "starting_structure": "a measured one from the Crystallography Open Database"}, "values": {"band_gap_eV": 5.15, "gap_type": "indirect, but nearly direct", "valence_top_at": "zone-boundary point k = (0, 0, 1)", "conduction_bottom_at": "zone-boundary point k = (0, 0.5, 0.5)", "least_direct_gap_eV": 5.18, "least_direct_gap_at": "zone-boundary point k = (0, 0.5, 0.5)", "band_gap_with_spin_orbit_eV": 5.13}, "ground_state": {"method": "r²SCAN", "program": "dft", "energy_above_hull_meV_per_atom": 0, "band_gap_eV": 3.93, "magnetic_order": "none"}, "notes_on_the_results": {"notes": ["The gap with spin–orbit coupling is HSE06's, less the 0.02 eV that the coupling takes from the gap in r²SCAN on this structure."], "on_the_method": {"known_error": "In our tests on 35 oxides of early transition metals to which it gave over 4 eV, HSE06's gap was always wider than the measured one, mostly an edge of absorption, by 1.0 eV on average."}}, "run_times": {"this_property": ["HSE06 single point with band energies (14 atoms, 32 k-points, bands at 5 k-points): 21 s on 16 vCPUs (AMD EPYC).", "r²SCAN+SOC single point with band energies (14 atoms, 32 k-points, with a search for the band edges over many further k-points): 13 s on 16 vCPUs (AMD EPYC).", "Together these used 9.1 vCPU-minutes.", "Of these, the runs added for a study of the band edges with spin–orbit coupling (methods run: r²SCAN+SOC) used 3.5 vCPU-minutes.", "A calculation may also rest on runs that weren't added for it."]}}